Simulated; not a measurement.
{"material": "amorphous Al₂O₃", "defect": "P in place of O", "method": "These results are calculated by density functional theory, in the hybrid HSE06 unless a key names another functional. The film is modelled by 6 periodic cells, with no surface, which were chosen from 8 for a low energy and a wide gap. First the learned potential PET-MAD-S 1.6 quenched them from the melt at about 60 K/ps, with springs to keep hot anions from pairing. r²SCAN then aged each by keeping whichever of over 100 local disturbances lowered it, and r²SCAN+rVV10 relaxed it to zero stress. Plain r²SCAN then relaxed its atoms once more. Each site is a random O atom of a cell. The film only relaxes about the defect, and isn't melted or annealed with it, so an impurity that was there during growth may be bonded otherwise. Our plane-wave PAW DFT code relaxed each charge at fixed volume and spin, first in r²SCAN (500 eV) from distorted starts and from the neighbouring charges' structures, and then in HSE06 (450 eV) from the best of those, at the k-point (¼, ¼, ¼), with Γ too for the band edges. Spin–orbit coupling and zero-point motion are left out. Charged cells have Kumagai and Oba's correction, and vertical levels that of Gake et al., both in our own code, with the film's dielectric constants from perturbation theory in r²SCAN, at Γ in one to three of its cells.", "known_error": "In our tests, mostly on vacancies, H and main-group guests in oxides and nitrides, a site's thermodynamic level in HSE06 moved by 0.05 eV in VASP at the same structures (root mean square), by 0.2 in a cell four times as large, and by 0.2 with 60% more starts, which moved a mean of six sites by 0.1. Most hardly moved, and a few by 1 eV or more. Those starts moved HSE06's vertical levels by 0.4 eV, and formation energies in both HSE06 and r²SCAN by 0.2, apart from two sites in Si₃N₄. Where we compared them, HSE06's gaps of such cells lay from about 1.5 eV under measured ones (SiO₂ and AlN) to about 1 over (Nb₂O₅), so whether a level near an edge is in a real film's gap isn't settled.", "check_against_measurements": "In HSE06, eleven vertical levels in amorphous oxides were 0.9 eV from measured absorption, photoemission and detrapping energies (root mean square), which misses our bar of 0.6, though an absorption also has the attraction that these leave out. The error in a change was 1.2 eV, against 2.1 for predicting none. HSE06's thermodynamic levels in two silicate glasses failed against redox potentials in melts: under 80% of pairs were in order, and changes were worse than predicting none. A melt compensates each charge and these cells don't, and the errors follow the defect's charge, by about 1 eV for each unit.", "definitions": "A level is the Fermi level at which two relaxed charges are equal in energy, whatever barrier lies between them. A vertical level keeps the atoms of its first charge, and has no attraction between electron and hole. Each method's edges are its own highest filled and lowest empty levels of the same cell with nothing added. They can be tail states, and they and the film's own traps can lie on the miscoordinated atoms that a fast quench leaves. U is the level at which a charge gains an electron less that at which it loses one. It is given only at sites where every carrier is on or beside the defect, so its mean needn't be the difference of the mean levels. A carrier counts as spread if under about half of it lies in a sphere of 15 atoms' volume. So small a cell can't hold a shallow, hydrogen-like state. A state with no unpaired electron is spin-restricted. Each method has its own state of each charge, which is the lowest that it found, except that one with a spread carrier has to be 0.7 eV lower to count, and one with a carrier trapped elsewhere 0.5 eV. Charges that weren't tried can be lower, as the film itself can trap further carriers. A bond is any contact within 0.45 Å of the covalent radii's sum that no third atom bridges at over 80°. Formation energies have the Fermi level at the method's own valence edge, and exchange atoms with black P and O₂ molecules. They leave out what the glass itself gained, where undoing the defect shows a gain. An atom's spin or share is that in its Voronoi cell.", "charges_tried": ["+1", "0", "−1"], "site": "1 of 6", "place_angstrom": [1.66, 3.81, 6.61], "bonds_of_the_O_that_was_there_in_r2scan": "Al at 1.78, Al at 1.92, Al at 1.92 Å", "the_host_cells_atoms_by_number_of_bonds_in_r2scan": {"Al": {"4": 16, "5": 25, "6": 3}, "O": {"3": 57, "4": 9}}, "structure_before_relaxing_made_from_the_r2scan_host": {"lattice_angstrom": [[10.449, 0.259, -0.019], [0.262, 10.756, 0.165], [-0.018, 0.166, 10.526]], "positions_angstrom": {"Al1": [6.58, 10.98, 6.12], "Al2": [1.52, 3.31, 2.31], "Al3": [10.37, 10.93, 10.51], "Al4": [8.77, 9.14, 6.63], "Al5": [0.96, 8.06, 4.69], "Al6": [7.98, 6.15, 5.68], "Al7": [7.41, 5.79, 0.95], "Al8": [1.61, 1.05, 4.25], "Al9": [8.69, 9.91, 3.99], "Al10": [6.87, 8.11, 9.58], "Al11": [3.22, 6.97, 6.41], "Al12": [0.59, 3.12, 9.96], "Al13": [7.49, 10.69, 8.89], "Al14": [1.97, 8.17, 0.34], "Al15": [7.81, 3.78, 6.49], "Al16": [9.69, 1.61, 2.25], "Al17": [3.84, 7.44, 8.91], "Al18": [6.01, 8.2, 6.85], "Al19": [8.77, 5.45, 8.91], "Al20": [4.64, 2.1, 4.0], "Al21": [2.36, 0.94, 8.54], "Al22": [9.95, 7.95, 9.27], "Al23": [9.3, 7.01, 3.03], "Al24": [0.28, 5.63, 0.72], "Al25": [6.92, 1.86, 1.5], "Al26": [3.53, 3.02, 10.41], "Al27": [8.29, 2.46, 8.82], "Al28": [2.07, 0.73, 1.0], "Al29": [0.48, 2.52, 6.94], "Al30": [1.43, 8.69, 7.69], "Al31": [2.34, 6.33, 3.1], "Al32": [4.79, 7.46, 1.51], "Al33": [3.37, 9.71, 3.6], "Al34": [5.03, 2.28, 7.23], "Al35": [3.55, 10.23, 6.75], "Al36": [7.92, 4.07, 3.42], "Al37": [2.69, 4.0, 5.0], "Al38": [4.94, 5.2, 5.42], "Al39": [5.03, 4.35, 2.28], "Al40": [3.0, 4.25, 7.91], "Al41": [9.11, 1.53, 5.36], "Al42": [6.05, 3.78, 9.64], "Al43": [5.94, 10.16, 3.1], "Al44": [8.3, 9.64, 1.15], "O45": [1.94, 4.58, 3.37], "O46": [7.37, 9.26, 7.85], "O47": [2.87, 2.28, 4.47], "O48": [5.61, 1.81, 5.51], "O49": [8.24, 3.07, 4.85], "O50": [7.26, 5.09, 9.97], "O51": [0.45, 1.38, 5.6], "O52": [5.01, 6.96, 5.99], "O53": [10.07, 8.86, 7.75], "O54": [2.48, 8.13, 3.67], "O55": [6.75, 4.95, 2.36], "O56": [8.8, 0.74, 9.12], "O57": [8.7, 5.3, 7.07], "O58": [3.09, 5.77, 5.11], "O59": [8.58, 5.74, 4.06], "O60": [0.42, 1.44, 0.49], "O61": [3.13, 1.2, 10.1], "O62": [4.38, 0.35, 3.52], "O63": [6.9, 3.4, 7.97], "O64": [2.2, 10.81, 2.81], "O65": [1.96, 10.34, 7.85], "O66": [0.55, 2.14, 3.14], "O67": [9.4, 3.76, 9.33], "O68": [7.03, 10.84, 1.94], "O69": [7.63, 7.79, 6.01], "O70": [8.44, 10.92, 6.26], "O71": [6.68, 4.94, 5.61], "O72": [0.93, 1.95, 8.52], "O73": [2.21, 3.86, 9.5], "O74": [0.57, 3.97, 1.0], "O75": [9.1, 6.2, 1.45], "O76": [1.55, 7.63, 6.25], "O77": [3.39, 8.48, 7.52], "O78": [3.28, 6.01, 8.01], "O79": [5.64, 2.51, 2.51], "O80": [9.16, 0.23, 1.28], "O81": [7.11, 9.7, 10.31], "O82": [8.29, 7.22, 9.16], "O83": [4.59, 4.06, 4.02], "O84": [6.38, 7.2, 0.72], "O85": [4.09, 6.06, 2.31], "O86": [1.51, 6.75, 1.33], "O87": [4.86, 3.98, 0.5], "O88": [5.26, 9.76, 6.36], "O89": [4.51, 3.19, 8.81], "O90": [9.11, 2.58, 7.05], "O91": [0.46, 6.75, 3.66], "O92": [5.56, 7.6, 8.55], "O93": [9.7, 9.16, 10.57], "O94": [8.35, 2.8, 2.16], "O95": [4.81, 8.87, 2.59], "O96": [3.57, 1.15, 7.28], "O97": [8.56, 8.64, 2.68], "O98": [4.19, 3.9, 6.51], "O99": [6.98, 2.36, 10.28], "O100": [3.71, 7.99, 10.61], "O101": [1.62, 10.07, 10.91], "O102": [6.21, 0.95, 7.76], "O103": [2.65, 10.26, 5.2], "O104": [9.19, 0.72, 3.74], "O105": [2.79, 2.45, 1.48], "O106": [7.01, 10.05, 4.48], "O107": [9.82, 9.03, 5.05], "O108": [10.35, 6.18, 9.54], "O109": [1.44, 7.9, 9.27], "P110": [1.66, 3.81, 6.61]}}, "gap_in_hse06_ev": 5.67, "gap_in_r2scan_ev": 4.57, "levels": [{"charges": "+1/0", "above_valence_edge_in_hse06_ev": 2.47, "below_conduction_edge_in_hse06_ev": 3.2, "above_valence_edge_in_r2scan_ev": 1.49}, {"charges": "0/−1", "above_valence_edge_in_hse06_ev": 3.45, "below_conduction_edge_in_hse06_ev": 2.22, "above_valence_edge_in_r2scan_ev": 2.63}], "vertical_levels": [{"from_charge": "+1", "to_charge": "0", "above_valence_edge_in_hse06_ev": 5.86, "below_conduction_edge_in_hse06_ev": -0.19, "notes_on_hse06": ["Here it lies within the conduction band."]}, {"from_charge": "0", "to_charge": "+1", "above_valence_edge_in_hse06_ev": 0.68, "below_conduction_edge_in_hse06_ev": 4.99}, {"from_charge": "0", "to_charge": "−1", "above_valence_edge_in_hse06_ev": 4.65, "below_conduction_edge_in_hse06_ev": 1.02}, {"from_charge": "−1", "to_charge": "0", "above_valence_edge_in_hse06_ev": 2.21, "below_conduction_edge_in_hse06_ev": 3.46}], "u_by_charge_in_hse06_ev": {"0": 0.98}, "states_in_hse06": [{"charge": "+1", "unpaired_electrons": 0, "carriers": "on or beside the defect", "lowest_of_the_charges_tried_at_fermi_levels": "below 2.47 eV", "formation_energy_in_r2scan_ev": 4.68, "correction_included_in_hse06_ev": 0.3, "bonds_of_the_added_P": "O at 1.80, Al at 2.36, Al at 2.38 Å", "new_bonds_between_anions": ["O58–P110 at 1.80 Å"], "other_minima": [{"uncorrected_energy_over_this_in_hse06_ev": 0.29, "unpaired_electrons": 0}, {"uncorrected_energy_over_this_in_hse06_ev": 0.39, "unpaired_electrons": 2}], "unpaired_electrons_tried_in_either_method": [0, 2], "starts": {"HSE06": 3, "r²SCAN": 16}, "largest_force_ev_per_angstrom": 0.03, "relaxed_positions_of_atoms_that_moved_over_0.15_angstrom": {"Al11": [3.11, 6.87, 6.57], "Al20": [4.66, 1.92, 4.02], "Al31": [2.25, 6.42, 2.8], "Al37": [2.86, 4.02, 4.67], "Al38": [5.09, 5.07, 5.63], "Al40": [3.13, 4.29, 8.15], "O45": [2.06, 4.65, 3.2], "O52": [4.81, 6.81, 5.95], "O58": [2.42, 5.41, 5.64], "O73": [2.28, 3.86, 9.7], "O78": [3.44, 6.04, 8.19], "O79": [5.64, 2.6, 2.67], "O83": [4.53, 4.35, 4.11], "O107": [9.76, 8.89, 5.01], "P110": [1.22, 4.72, 6.79]}}, {"charge": "0", "unpaired_electrons": 1, "carriers": "on or beside the defect", "lowest_of_the_charges_tried_at_fermi_levels": "above 2.47 eV and below 3.45 eV", "formation_energy_in_r2scan_ev": 6.17, "bonds_of_the_added_P": "Al at 2.25, Al at 2.35, Al at 2.40 Å", "atoms_with_most_spin": [{"atom": "P110", "spin": 0.76}], "unpaired_electrons_tried_in_either_method": [1], "starts": {"HSE06": 1, "r²SCAN": 14}, "largest_force_ev_per_angstrom": 0.029, "relaxed_positions_of_atoms_that_moved_over_0.15_angstrom": {"Al29": [0.23, 2.24, 7.07], "Al37": [2.75, 4.1, 4.71], "Al40": [3.1, 4.31, 8.05], "O45": [2.03, 4.64, 3.15], "O51": [0.36, 1.22, 5.64], "O58": [3.2, 5.84, 5.03], "O72": [0.88, 1.81, 8.63], "O90": [8.91, 2.41, 7.07], "P110": [1.26, 4.18, 6.53]}}, {"charge": "−1", "unpaired_electrons": 0, "lowest_of_the_charges_tried_at_fermi_levels": "above 3.45 eV", "formation_energy_in_r2scan_ev": 8.79, "correction_included_in_hse06_ev": 0.13, "bonds_of_the_added_P": "Al at 2.21, Al at 2.32, Al at 2.35 Å", "unpaired_electrons_tried_in_either_method": [0], "starts": {"HSE06": 1, "r²SCAN": 9}, "largest_force_ev_per_angstrom": 0.027, "relaxed_positions_of_atoms_that_moved_over_0.15_angstrom": {"Al29": [0.33, 2.41, 6.99], "Al37": [2.65, 4.08, 4.82], "O45": [2.03, 4.63, 3.18], "O51": [0.39, 1.25, 5.64], "O57": [8.52, 5.29, 7.12], "O58": [3.21, 5.87, 4.98], "O71": [6.7, 4.88, 5.45], "O90": [8.96, 2.44, 7.07], "P110": [1.11, 4.43, 6.52]}}]}